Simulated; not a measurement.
{"formula": "K3Mn2Br2Cl5", "space_group": "I4/mmm", "property": "magnetic ground state among collinear orders", "method": {"name": "r²SCAN+U+rVV10 (U = 1.7 eV on Mn)", "program": "dft", "known_error": "On oxides and halides with a U in our tests, it told rightly whether a magnet has a net moment or is an antiferromagnet in 158 of 184, missed measured ordered moments by 0.3 μB on average, and gave an order to 10 of 11 that really have none. Its competing phases and elements may have used any of our builds. Put on one zero, their energies agreed within 0.13 meV per atom in nine of ten, but about one magnetic run in fifty ended in another state."}, "notes": ["The moments are spins alone, and a site's is that within a sphere whose radius is about 0.4 of its atom's shortest bond.", "In our tests on five chlorides and bromides, the gap in r²SCAN with a U was up to 1.5 eV too narrow."], "caution": "Some of these results are doubtful; see the notes after them.", "values": {"magnetic_order": "antiferromagnetic", "kind_of_order_is_decided_in_this_method": true, "net_moment_μB_per_formula_unit": 0.0, "site_moments_μB": {"Mn": [4.44, -4.44]}, "list_of_orders": [{"order": "the ground state's order (spins opposed in all of the Mn–Mn pairs at 5.00 Å, all at 5.10 Å and half at 8.72 Å)", "energy_meV_per_magnetic_atom": -39}, {"order": "spins opposed in all of the Mn–Mn pairs at 5.00 Å, none at 5.10 Å and half at 8.72 Å", "energy_meV_per_magnetic_atom": -34}, {"order": "spins opposed in half of the Mn–Mn pairs at 5.00 Å, all at 5.10 Å and half at 8.72 Å", "energy_meV_per_magnetic_atom": -26}, {"order": "spins opposed in half of the Mn–Mn pairs at 5.00 Å, none at 5.10 Å and half at 8.72 Å", "energy_meV_per_magnetic_atom": -18.7}, {"order": "parallel spins", "energy_meV_per_magnetic_atom": 0}]}, "structure": {"cell": {"a": 5, "c": 26.143}, "sites": [["K", "2a", 0, 0, 0], ["K", "4e", 0, 0, 0.1773], ["Mn", "4e", 0, 0, 0.4025], ["Br", "4e", 0, 0, 0.3015], ["Cl", "2b", 0, 0, 0.5], ["Cl", "8g", 0, 0.5, 0.0934]], "relaxed_in": "r²SCAN+U+rVV10 (U = 1.7 eV on Mn)", "starting_structure": "a calculated one from the Alexandria database"}, "ground_state": {"method": "r²SCAN+U+rVV10", "program": "dft", "energy_above_hull_meV_per_atom": 8}, "notes_on_the_results": {"notes": ["By their coarse meshes of k-points, the list's energies can be several meV off.", "Spins are opposed in all of the Mn–Mn pairs at 5.00 Å and in all at 5.10 Å. The pairs that Cl bridges at over 140° are Mn–Cl–Mn at 5.00 Å (175°) and 5.10 Å (180°), all opposed.", "This is the lowest state found from eight collinear starts. The list's distances and energies, per Mn, are from rougher runs with fewer k-points, on the structure relaxed from parallel spins. With the full k-points, and relaxed only where that promised a gain, this state lies 39 meV per Mn below parallel spins. Relaxing this order promised next to no gain, so its structure is the one to which the parallel start relaxed. The list leaves out further states, from −9.1 up."]}}